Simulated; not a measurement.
{"formula": "C7H7N3OS", "space_group": "P-1", "property": "electric field gradients and quadrupole couplings", "method": {"name": "r²SCAN+rVV10", "program": "dft", "known_error": "In our tests on 74 crystals, 83 quadrupole couplings of various elements lay typically 10% from the measured ones, and within 25% four times in five, though small ones can be far off."}, "notes": ["The gradients are for atoms at rest. Vzz is the tensor's principal value of largest size. A coupling is the size of eQVzz/h, for the isotope's tabulated quadrupole moment Q (Stone, IAEA, INDC(NDS)-0833, 2021). A site's number counts its element's sites in the structure's order.", "Our tests had no ²H, and no ¹⁴N in a molecule. Where water or a CH₃, NH₃ or NH₄ group turns, a measured coupling is an average, and can be far smaller.", "The remaining notes are on the crystal's structure and ground state.", "In a crystal of molecules, the gap in r²SCAN+rVV10 was typically 35 to 45% narrower than by G₀W₀ in our tests."], "caution": "Some of these results are doubtful; see the notes after them.", "structure": {"cell": {"a": 6.873, "b": 6.963, "c": 8.825, "alpha": 69.73, "beta": 74.73, "gamma": 86.01}, "sites": [["C", "2i", 0.0652, 0.3581, 0.2774], ["C", "2i", 0.0683, 0.765, 0.4169], ["C", "2i", 0.0865, 0.253, 0.441], ["C", "2i", 0.1576, 0.0627, 0.7101], ["C", "2i", 0.2333, 0.3764, 0.1267], ["C", "2i", 0.2558, 0.6669, 0.4378], ["C", "2i", 0.2553, 0.9453, 0.8444], ["H", "2i", 0.1445, 0.897, 0.965], ["H", "2i", 0.1827, 0.4474, 0.0132], ["H", "2i", 0.2911, 0.2251, 0.1294], ["H", "2i", 0.3279, 0.8103, 0.8205], ["H", "2i", 0.3562, 0.4692, 0.1255], ["H", "2i", 0.3827, 0.4918, 0.628], ["H", "2i", 0.372, 0.0408, 0.8491], ["O", "2i", 0.4068, 0.6617, 0.3249], ["N", "2i", 0.0269, 0.8729, 0.2677], ["N", "2i", 0.1064, 0.5559, 0.7412], ["N", "2i", 0.2549, 0.5707, 0.6033], ["S", "2i", 0.2943, 0.1323, 0.4992]], "relaxed_in": "r²SCAN+rVV10", "starting_structure": "a measured one from the Crystallography Open Database"}, "values": {"sites": {"C1": {"Vzz_1e21_V_per_m2": 2.11, "asymmetry": 0.78}, "C2": {"Vzz_1e21_V_per_m2": -1.58, "asymmetry": 0.72}, "C3": {"Vzz_1e21_V_per_m2": -2.37, "asymmetry": 0.1}, "C4": {"Vzz_1e21_V_per_m2": -3.08, "asymmetry": 0.3}, "C5": {"Vzz_1e21_V_per_m2": 1.18, "asymmetry": 0.66}, "C6": {"Vzz_1e21_V_per_m2": 2.55, "asymmetry": 0.85}, "C7": {"Vzz_1e21_V_per_m2": 1.46, "asymmetry": 0.48}, "H1": {"Vzz_1e21_V_per_m2": 2.73, "asymmetry": 0.04, "isotope": "2H", "quadrupole_coupling_size_MHz": 0.189, "highest_NQR_line_MHz": 0.144}, "H2": {"Vzz_1e21_V_per_m2": 2.69, "asymmetry": 0.04, "isotope": "2H", "quadrupole_coupling_size_MHz": 0.186, "highest_NQR_line_MHz": 0.141}, "H3": {"Vzz_1e21_V_per_m2": 2.75, "asymmetry": 0.04, "isotope": "2H", "quadrupole_coupling_size_MHz": 0.19, "highest_NQR_line_MHz": 0.144}, "H4": {"Vzz_1e21_V_per_m2": 2.8, "asymmetry": 0.05, "isotope": "2H", "quadrupole_coupling_size_MHz": 0.193, "highest_NQR_line_MHz": 0.147}, "H5": {"Vzz_1e21_V_per_m2": 2.72, "asymmetry": 0.03, "isotope": "2H", "quadrupole_coupling_size_MHz": 0.188, "highest_NQR_line_MHz": 0.143}, "H6": {"Vzz_1e21_V_per_m2": 2.52, "asymmetry": 0.23, "isotope": "2H", "quadrupole_coupling_size_MHz": 0.174, "highest_NQR_line_MHz": 0.141}, "H7": {"Vzz_1e21_V_per_m2": 2.68, "asymmetry": 0.03, "isotope": "2H", "quadrupole_coupling_size_MHz": 0.185, "highest_NQR_line_MHz": 0.14}, "O": {"Vzz_1e21_V_per_m2": -12.8, "asymmetry": 0.69, "isotope": "17O", "quadrupole_coupling_size_MHz": 7.93, "highest_NQR_line_MHz": 2.21}, "N1": {"Vzz_1e21_V_per_m2": -8.24, "asymmetry": 0.02, "Vzz_axis": "at 55° to its shortest bond (to C)", "isotope": "14N", "quadrupole_coupling_size_MHz": 4.07, "highest_NQR_line_MHz": 3.08}, "N2": {"Vzz_1e21_V_per_m2": -10.3, "asymmetry": 0.41, "Vzz_axis": "at 43° to its shortest bond (to C)", "isotope": "14N", "quadrupole_coupling_size_MHz": 5.11, "highest_NQR_line_MHz": 4.35}, "N3": {"Vzz_1e21_V_per_m2": 6.26, "asymmetry": 0.9, "Vzz_axis": "towards a neighbouring N", "isotope": "14N", "quadrupole_coupling_size_MHz": 3.09, "highest_NQR_line_MHz": 3.01}, "S": {"Vzz_1e21_V_per_m2": 15.7, "asymmetry": 0.6, "isotope": "33S", "quadrupole_coupling_size_MHz": 26.3, "highest_NQR_line_MHz": 13.9}}}, "ground_state": {"method": "r²SCAN+rVV10", "program": "dft", "energy_above_hull_meV_per_atom": 211, "magnetic_order": "none"}, "notes_on_the_results": {"notes": ["By Löwdin's projections, N1's p orbital along the axis of Vzz holds 1.57 electrons, and the two across it 1.16 each on average; N2's p orbital along the axis of Vzz holds 1.57 electrons, and the two across it 1.09 each on average; N3's p orbital along the axis of Vzz holds 1.08 electrons, and the two across it 1.42 each on average. These counts move charge from anions to cations, so they compare only between sites with like neighbours, and to about 0.03 electron. In our tests such counts followed large changes of a gradient, but not always those of about 10%.", "Where the asymmetry is near 1, Vzz's sign and axis say little."]}, "run_times": {"this_property": ["r²SCAN+rVV10 single point with electric field gradients (38 atoms, 120 k-points): 16 s on 16 vCPUs (AMD EPYC).", "r²SCAN+rVV10 single point (38 atoms, 120 k-points): 16 s on 16 vCPUs (AMD EPYC).", "Together these used 8.5 vCPU-minutes."]}}